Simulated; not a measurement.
{"formula": "C13H12N2O4", "space_group": "P2_1", "property": "Bader charges", "method": {"name": "r²SCAN+rVV10, with Bader's analysis of the density", "program": "our DFT code", "known_error": "In our tests on over 100 crystals, our DFT code's and VASP's mean charges of an element differed by 0.01 e in the median, and by about 0.3 e at most, in perchlorates, where our DFT code's match a calculation with all the electrons."}, "notes": ["Sites are numbered by element in the order of the structure's list, and are given only where an element's atoms differ by 0.05 e or more.", "A Bader charge is not an oxidation state: in a salt it's usually smaller, and in an alloy it also counts how the atoms share the space.", "Our own script averages the atoms' charges, and gives any maximum of the density on a bond between two like atoms of a non-metal or metalloid to those atoms.", "The remaining notes are on the crystal's structure and ground state.", "In a crystal of molecules, the gap in r²SCAN+rVV10 was typically 35 to 45% narrower than by G₀W₀ in our tests."], "caution": "The crystal's structure or ground state is in some doubt; see the notes after the results.", "structure": {"cell": {"a": 3.732, "b": 7.327, "c": 20.554, "beta": 92.45}, "sites": [["C", "2a", 0.0102, 0, 0.4025], ["C", "2a", 0.0633, 0.8641, 0.1681], ["C", "2a", 0.0872, 0.5926, 0.6544], ["C", "2a", 0.0714, 0.1072, 0.0906], ["C", "2a", 0.1125, 0.8625, 0.2849], ["C", "2a", 0.1195, 0.5002, 0.9551], ["C", "2a", 0.13, 0.2543, 0.8768], ["C", "2a", 0.166, 0.8299, 0.3935], ["C", "2a", 0.1645, 0.0398, 0.1521], ["C", "2a", 0.2204, 0.3258, 0.9385], ["C", "2a", 0.2367, 0.0681, 0.8609], ["C", "2a", 0.2834, 0.8624, 0.708], ["C", "2a", 0.4244, 0.558, 0.4364], ["H", "2a", 0.0275, 0.5583, 0.55], ["H", "2a", 0.0219, 0.8946, 0.7266], ["H", "2a", 0.1877, 0.5521, 1.0034], ["H", "2a", 0.1561, 0.2438, 0.0785], ["H", "2a", 0.1107, 0.0105, 0.816], ["H", "2a", 0.2365, 0.4668, 0.4105], ["H", "2a", 0.3226, 0.1209, 0.1865], ["H", "2a", 0.3717, 0.2401, 0.9727], ["H", "2a", 0.3361, 0.0723, 0.5914], ["H", "2a", 0.42, 0.987, 0.6944], ["H", "2a", 0.4923, 0.5048, 0.4846], ["H", "2a", 0.4412, 0.7867, 0.7447], ["O", "2a", 0.1692, 0.7824, 0.2269], ["O", "2a", 0.2364, 0.7573, 0.6491], ["O", "2a", 0.2638, 0.7336, 0.4467], ["O", "2a", 0.4497, -0.0221, 0.894], ["N", "2a", 0.0397, 0.5251, 0.7138], ["N", "2a", 0.2213, 0.759, 0.335]], "relaxed_in": "r²SCAN+rVV10", "starting_structure": "a measured one from the Crystallography Open Database"}, "values": {"mean_charges_e": {"C": 0.5, "H": 0.07, "O": -1.18, "N": -1.31}, "charges_of_unlike_sites_e": {"C1": 0.05, "C2": 0.43, "C3": 1.17, "C4": -0.02, "C5": 1.81, "C6": -0.01, "C7": -0.01, "C8": 1.17, "C9": 0.03, "C10": -0.02, "C11": 1.02, "C12": 0.41, "C13": 0.43, "H1": 0.1, "H2": 0.05, "H3": 0.08, "H4": 0.1, "H5": 0.05, "H6": 0.06, "H7": 0.07, "H8": 0.08, "H9": 0.06, "H10": 0.09, "H11": 0.06, "H12": 0.05}, "mean_basin_volumes_Å3": {"C": 8.8, "H": 6.0, "O": 15.4, "N": 14.8}}, "ground_state": {"method": "r²SCAN+rVV10", "program": "our DFT code", "energy_above_hull_meV_per_atom": 267, "magnetic_order": "none"}, "notes_on_the_results": {"notes": ["The remaining notes are on the crystal's structure and ground state.", "Its volume ends 8% smaller and its cell's a ends 7% shorter than in the measured structure from which it began. The calculation leaves out thermal and zero-point expansion."]}, "run_times": {"this_property": ["Our DFT code, r²SCAN+rVV10 single point with Bader charges (62 atoms, 72 k-points): 53 s on 16 vCPUs (AMD EPYC)."]}}